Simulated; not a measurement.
{"series": "Capture at the (+1/0) level of P_N in wurtzite GaN, alone and with a neighbouring defect", "what_changes": "the neighbour", "about": "These values are gathered from the members' own records, and the series may have further members that aren't given here. A pair of members is compared in the methods that have both. The methods disagree on it if two put it in opposite orders, each by more than any stated margin, and it's otherwise too close to tell if one is within that margin. Signs are counted likewise. A percentage is null where the mean size is within the margin. Agreement between methods doesn't show that they're right.", "quantities": [{"quantity": "the level above the valence band, in eV", "methods_and_checks": ["DFT, in supercells of 120 to 224 sites, with the screened hybrid HSE06, r²SCAN with 1/ε∞ of exact exchange (DD-r²SCAN), the middle-range hybrid HISS and plain r²SCAN. Each has its own band edges and its own curves, along the line between the two charges' minima. A small v is a vacancy. HSE06's levels passed their lab check, missing 55 measured ones, mostly in Si, Ge and GaN, by 0.13 eV on average (10% of the gap), while HISS's and r²SCAN's failed it. HSE06's differences within a host missed by 0.14 eV, nearly their own mean size, its only three in oxides were about 0.4 eV too shallow, and no gate oxide or silicon nitride was checked."], "members": [{"member": "P_N", "note": "It's outside the gap in r²SCAN.", "DD-r²SCAN": 0.36, "r²SCAN": -0.08}, {"member": "P_N–v_N", "note": "Its own record has further notes.", "HSE06": 2.69, "DD-r²SCAN": 2.88, "HISS": 3.18}, {"member": "Li_Ga–P_N", "note": "+1 is never the stable charge. 0 is never the stable charge.", "HSE06": 1.08, "DD-r²SCAN": 1.32, "HISS": 1.45}, {"member": "Be_Ga–P_N", "note": "Its own record has further notes.", "HSE06": 0.82, "DD-r²SCAN": 0.88, "HISS": 1.14, "r²SCAN": 0.08}, {"member": "B_Ga–P_N", "note": "+1 is never the stable charge.", "HSE06": 0.36, "r²SCAN": 0.02}, {"member": "F_N–P_N", "note": "+1 is never the stable charge.", "HSE06": 2.01, "DD-r²SCAN": 2.26, "HISS": 2.43, "r²SCAN": 1.46}, {"member": "P_N–F_i", "note": "0 is never the stable charge. Its own record has further notes.", "HSE06": 1.78, "DD-r²SCAN": 1.9, "HISS": 2.23, "r²SCAN": 1.04}, {"member": "Mg_Ga–P_N", "note": "+1 is never the stable charge. It's outside the gap in r²SCAN.", "HSE06": 0.15, "DD-r²SCAN": 0.32, "HISS": 0.25, "r²SCAN": -0.05}, {"member": "Al_Ga–P_N", "note": "Its own record has further notes. It's outside the gap in r²SCAN.", "DD-r²SCAN": 0.39, "r²SCAN": -0.08}, {"member": "P_N–P_N", "note": "+1 is never the stable charge.", "HSE06": 0.82, "DD-r²SCAN": 1.01, "HISS": 1.05, "r²SCAN": 0.39}, {"member": "P_N–Sc_Ga", "note": "Its own record has further notes. It's outside the gap in r²SCAN.", "HSE06": 0.28, "DD-r²SCAN": 0.49, "HISS": 0.55, "r²SCAN": -0.05}, {"member": "Mn_Ga–P_N", "HSE06": 1.08, "DD-r²SCAN": 1.24, "HISS": 1.12, "r²SCAN": 0.99}, {"member": "Fe_Ga–P_N", "HSE06": 0.93, "DD-r²SCAN": 1.08, "HISS": 1.06, "r²SCAN": 0.76}, {"member": "As_N–P_N", "HSE06": 1.05, "DD-r²SCAN": 1.23, "HISS": 1.29}, {"member": "Cd_Ga–P_N", "note": "+1 is never the stable charge. Its own record has further notes. It's outside the gap in r²SCAN.", "HSE06": 0.38, "DD-r²SCAN": 0.44}, {"member": "In_Ga–P_N", "note": "Its own record has further notes. It's outside the gap in r²SCAN.", "DD-r²SCAN": 0.47, "HISS": 0.48, "r²SCAN": -0.06}]}, {"quantity": "the mean of the two charges' relaxation energies, in eV", "methods_and_checks": ["DFT, in supercells of 120 to 224 sites, with the screened hybrid HSE06, r²SCAN with 1/ε∞ of exact exchange (DD-r²SCAN), the middle-range hybrid HISS and plain r²SCAN. Each has its own band edges and its own curves, along the line between the two charges' minima. A small v is a vacancy. These missed their lab check: 20 in HSE06, mostly in GaN, were too large by 0.17 eV on average (53% of their mean), as an offset and not a factor, though changes within a host were good to 28%."], "members": [{"member": "P_N", "note": "HSE06's and DD-r²SCAN's rest on an extended curve.", "HSE06": 0.37, "DD-r²SCAN": 0.39, "HISS": 0.5}, {"member": "P_N–v_N", "note": "Its own record has further notes.", "HSE06": 0.75, "DD-r²SCAN": 0.78, "r²SCAN": 0.69}, {"member": "Li_Ga–P_N", "note": "+1 is never the stable charge. 0 is never the stable charge.", "HSE06": 0.75, "DD-r²SCAN": 0.79, "r²SCAN": 0.62}, {"member": "Be_Ga–P_N", "note": "Its own record has further notes. In r²SCAN the relaxation energy of Be_Ga–P_N(+1) is from a calculated point that the curves leave out, where the carrier has partly spread.", "HSE06": 1.58, "DD-r²SCAN": 1.64, "HISS": 1.9}, {"member": "B_Ga–P_N", "note": "+1 is never the stable charge. HSE06's, DD-r²SCAN's, HISS's and r²SCAN's rest on an extended curve.", "HSE06": 0.57, "DD-r²SCAN": 0.63, "r²SCAN": 0.34}, {"member": "F_N–P_N", "note": "+1 is never the stable charge.", "HSE06": 1.03, "DD-r²SCAN": 1.07, "r²SCAN": 0.94}, {"member": "P_N–F_i", "note": "0 is never the stable charge. Its own record has further notes. HSE06's and r²SCAN's rest on an extended curve.", "HSE06": 1.88, "DD-r²SCAN": 1.9, "HISS": 2.06, "r²SCAN": 1.66}, {"member": "Mg_Ga–P_N", "note": "+1 is never the stable charge. HSE06's, DD-r²SCAN's and HISS's rest on an extended curve.", "HSE06": 0.34, "DD-r²SCAN": 0.34, "HISS": 0.47}, {"member": "Al_Ga–P_N", "note": "Its own record has further notes. HSE06's, DD-r²SCAN's, HISS's and r²SCAN's rest on an extended curve.", "DD-r²SCAN": 0.42, "HISS": 0.54, "r²SCAN": 0.22}, {"member": "P_N–P_N", "note": "+1 is never the stable charge.", "HSE06": 0.55, "DD-r²SCAN": 0.55, "r²SCAN": 0.42}, {"member": "P_N–Sc_Ga", "note": "Its own record has further notes. HSE06's, DD-r²SCAN's and r²SCAN's rest on an extended curve.", "HSE06": 0.5, "HISS": 0.63, "r²SCAN": 0.24}, {"member": "Mn_Ga–P_N", "HSE06": 0.63, "DD-r²SCAN": 0.62, "HISS": 0.66, "r²SCAN": 0.56}, {"member": "Fe_Ga–P_N", "HSE06": 0.44, "DD-r²SCAN": 0.43, "HISS": 0.47}, {"member": "As_N–P_N", "HSE06": 0.57, "HISS": 0.63, "r²SCAN": 0.47}, {"member": "Cd_Ga–P_N", "note": "+1 is never the stable charge. Its own record has further notes.", "HSE06": 1.64, "DD-r²SCAN": 1.7, "HISS": 1.94}, {"member": "In_Ga–P_N", "note": "Its own record has further notes. r²SCAN's rests on an extended curve.", "DD-r²SCAN": 0.42, "HISS": 0.5}]}, {"quantity": "the classical barrier to capturing an electron, in eV, where the level is in the gap and the curves give one under 2.5", "methods_and_checks": ["DFT, in supercells of 120 to 224 sites, with the screened hybrid HSE06, r²SCAN with 1/ε∞ of exact exchange (DD-r²SCAN), the middle-range hybrid HISS and plain r²SCAN. Each has its own band edges and its own curves, along the line between the two charges' minima. A small v is a vacancy. These missed their lab check: half of 16 in HSE06 were 0.12 to 2.3 eV where the measured activation energy is under 0.09, so a high one doesn't show that the real capture is slow."], "members": [{"member": "P_N", "note": "HSE06's is over 2.5."}, {"member": "P_N–v_N", "note": "Its own record has further notes. DD-r²SCAN's and HISS's rest on an extended curve.", "HSE06": 0.02, "DD-r²SCAN": 0.0, "HISS": 0.0, "r²SCAN": 0.05}, {"member": "Li_Ga–P_N", "note": "+1 is never the stable charge. 0 is never the stable charge."}, {"member": "Be_Ga–P_N", "note": "Its own record has further notes. HSE06's, DD-r²SCAN's and r²SCAN's rest on an extended curve.", "HSE06": 0.0, "DD-r²SCAN": 0.05, "HISS": 0.06, "r²SCAN": 0.0}, {"member": "B_Ga–P_N", "note": "+1 is never the stable charge. r²SCAN's rests on an extended curve."}, {"member": "F_N–P_N", "note": "+1 is never the stable charge.", "HSE06": 0.01, "DD-r²SCAN": 0.03, "HISS": 0.05, "r²SCAN": 0.0}, {"member": "P_N–F_i", "note": "0 is never the stable charge. Its own record has further notes.", "DD-r²SCAN": 0.04, "HISS": 0.04}, {"member": "Mg_Ga–P_N", "note": "+1 is never the stable charge. HSE06's is over 2.5."}, {"member": "Al_Ga–P_N", "note": "Its own record has further notes."}, {"member": "P_N–P_N", "note": "+1 is never the stable charge."}, {"member": "P_N–Sc_Ga", "note": "Its own record has further notes."}, {"member": "Mn_Ga–P_N", "note": "HSE06's, DD-r²SCAN's, HISS's and r²SCAN's rest on an extended curve."}, {"member": "Fe_Ga–P_N"}, {"member": "As_N–P_N"}, {"member": "Cd_Ga–P_N", "note": "+1 is never the stable charge. Its own record has further notes. HSE06's, DD-r²SCAN's and HISS's rest on an extended curve.", "HSE06": 0.0, "DD-r²SCAN": 0.01, "HISS": 0.01}, {"member": "In_Ga–P_N", "note": "Its own record has further notes. HSE06's is over 2.5."}]}, {"quantity": "the classical barrier to capturing a hole, in eV, where the level is in the gap and the curves give one under 2.5", "methods_and_checks": ["DFT, in supercells of 120 to 224 sites, with the screened hybrid HSE06, r²SCAN with 1/ε∞ of exact exchange (DD-r²SCAN), the middle-range hybrid HISS and plain r²SCAN. Each has its own band edges and its own curves, along the line between the two charges' minima. A small v is a vacancy. These missed their lab check: half of 16 in HSE06 were 0.12 to 2.3 eV where the measured activation energy is under 0.09, so a high one doesn't show that the real capture is slow."], "members": [{"member": "P_N", "note": "HSE06's and DD-r²SCAN's rest on an extended curve.", "HSE06": 0.02, "DD-r²SCAN": 0.0, "HISS": 0.01}, {"member": "P_N–v_N", "note": "Its own record has further notes."}, {"member": "Li_Ga–P_N", "note": "+1 is never the stable charge. 0 is never the stable charge. DD-r²SCAN's, HISS's and r²SCAN's rest on an extended curve.", "HSE06": 0.09, "r²SCAN": 0.0}, {"member": "Be_Ga–P_N", "note": "Its own record has further notes. r²SCAN's rests on an extended curve.", "HSE06": 0.0, "DD-r²SCAN": 0.01, "HISS": 0.0, "r²SCAN": 0.09}, {"member": "B_Ga–P_N", "note": "+1 is never the stable charge. HSE06's, DD-r²SCAN's, HISS's and r²SCAN's rest on an extended curve.", "HSE06": 0.01, "DD-r²SCAN": 0.0, "HISS": 0.0, "r²SCAN": 0.07}, {"member": "F_N–P_N", "note": "+1 is never the stable charge. HSE06's and DD-r²SCAN's rest on an extended curve."}, {"member": "P_N–F_i", "note": "0 is never the stable charge. Its own record has further notes.", "HSE06": 0.02, "DD-r²SCAN": 0.05, "HISS": 0.04, "r²SCAN": 0.03}, {"member": "Mg_Ga–P_N", "note": "+1 is never the stable charge. HSE06's, DD-r²SCAN's and HISS's rest on an extended curve.", "HSE06": 0.02, "DD-r²SCAN": 0.0, "HISS": 0.02}, {"member": "Al_Ga–P_N", "note": "Its own record has further notes. HSE06's, DD-r²SCAN's and HISS's rest on an extended curve.", "HSE06": 0.02, "DD-r²SCAN": 0.0, "HISS": 0.0}, {"member": "P_N–P_N", "note": "+1 is never the stable charge. r²SCAN's rests on an extended curve.", "HSE06": 0.08, "r²SCAN": 0.0}, {"member": "P_N–Sc_Ga", "note": "Its own record has further notes. HSE06's and DD-r²SCAN's rest on an extended curve.", "HSE06": 0.02, "DD-r²SCAN": 0.0, "HISS": 0.0}, {"member": "Mn_Ga–P_N", "note": "HSE06's, DD-r²SCAN's, HISS's and r²SCAN's rest on an extended curve."}, {"member": "Fe_Ga–P_N", "note": "DD-r²SCAN's rests on an extended curve.", "r²SCAN": 0.09}, {"member": "As_N–P_N", "note": "DD-r²SCAN's, HISS's and r²SCAN's rest on an extended curve.", "r²SCAN": 0.02}, {"member": "Cd_Ga–P_N", "note": "+1 is never the stable charge. Its own record has further notes.", "HSE06": 0.02, "DD-r²SCAN": 0.0, "HISS": 0.01}, {"member": "In_Ga–P_N", "note": "Its own record has further notes. DD-r²SCAN's rests on an extended curve.", "HSE06": 0.01, "DD-r²SCAN": 0.01, "HISS": 0.0}]}]}